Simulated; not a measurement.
{"formula": "ScHf4N5", "space_group": "R-3m", "property": "surface energy and work function", "of": {"face": "(0 0 0 1)", "termination": "half a plane of Sc, with N at 1.32 Å beneath it as cut"}, "method": {"name": "r²SCAN on a slab", "program": "dft", "known_error": "In our r²SCAN tests, work functions were 0.2 eV too low on average and up to 0.7 (37 faces of 16 crystals), and five elements' mean surface energies within 21% of measurement; compounds' are untested."}, "notes": ["The surface stress is rough: in our test on one face of a metal, it went from 0.8 to 1.9 N/m with the mesh and the thickness.", "The cut leaves half of one plane on each side, and a face that ends in a whole plane can have very different values.", "The cut breaks 33.9 Sc–Hf (3.19 Å), 33.9 Sc–N (2.27 Å) and 22.6 Sc–Sc (3.20 Å) bonds per nm², for the two new faces together.", "The slab is bare and stoichiometric. A learned potential (PET-OMat) chose its cut and starting positions, from which r²SCAN relaxed it. A reconstruction may have been missed, and no other thickness was tried.", "The values leave out spin–orbit coupling.", "The remaining notes are on the crystal's structure and ground state.", "Another structure of this formula, one from Alexandria in space group I4/m, lies 11 meV per atom below the crystal."], "structure": {"cell": {"a": 3.196, "c": 39.115}, "sites": [["Sc", "3a", 0, 0, 0], ["Hf", "6c", 0, 0, 0.2002], ["Hf", "6c", 0, 0, 0.3997], ["N", "3b", 0, 0, 0.5], ["N", "6c", 0, 0, 0.0998], ["N", "6c", 0, 0, 0.2995]], "relaxed_in": "r²SCAN", "starting_structure": "a calculated one, made by putting other elements into a structure from the Materials Project or the Crystallography Open Database and relaxing it with the learned potential PET-OMat", "slab": {"atoms": 20, "thickness_A": 13.0, "surface_cell": {"a": 3.2, "b": 5.54, "gamma": 90.0}}}, "values": {"surface_energy_J_per_m2": 2.74, "work_function_eV": 3.64, "tensile_surface_stress_averaged_over_directions_N_per_m": 0.0, "outer_atoms_move_out_from_slab_middle_A": {"Sc": -0.2}}, "ground_state": {"method": "r²SCAN", "program": "dft", "energy_above_hull_meV_per_atom": 22, "magnetic_order": "none"}, "notes_on_the_results": {"notes": ["Another cut of this face gives 2.8 J/m², as the mean of its two sides."]}, "run_times": {"this_property": ["The learned potential PET-OMat, first guess at the structure, which DFT may not use (10 atoms): 10 s on 4 vCPUs (AMD EPYC).", "The learned potential PET-OMat, screening and relaxations of candidate slabs, 3 runs (at most 112 atoms): from 19 s (1 face) to 3.6 min (14 faces) on 16 vCPUs (AMD EPYC), summing to 4.7 min.", "r²SCAN relaxation in a fixed cell (50 atoms, 36 k-points, cell with vacuum, 7 steps): 5 s on one H100 GPU.", "r²SCAN single point (50 atoms, 68 k-points, cell with vacuum): 5 s on one H100 GPU.", "r²SCAN single point (10 atoms, 1,972 k-points): 69 s on 16 vCPUs (AMD EPYC).", "r²SCAN relaxation in a fixed cell, 4 runs (cell with vacuum): from 11 s (10 atoms, 144 k-points, 6 steps) to 2.9 min (80 atoms, 18 k-points, 7 steps) on 16 vCPUs (AMD EPYC), summing to 5.4 min.", "r²SCAN single point (10 atoms, 289 k-points, cell with vacuum): 24 s on 4 vCPUs (Intel Xeon).", "r²SCAN single point, 7 runs: from 15 s (10 atoms, 1,445 k-points) to 2.5 min (80 atoms, 45 k-points, cell with vacuum) on 16 vCPUs (AMD EPYC), summing to 8.0 min.", "Together these used 5.2 vCPU-hours and 10 s of an H100.", "These runs were for 5 cuts of its faces together."]}}